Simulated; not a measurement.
{"formula": "ErNi5Si3", "space_group": "Pnma", "property": "plasma frequency and Fermi velocity", "method": {"name": "r²SCAN", "program": "Our DFT code and BoltzTraP2 26.3.1", "known_error": "In our tests on 28 metals, its plasma frequencies missed the measured ones by 13% in the median and were mostly too high, most of all in the magnets Fe and FeSn, at 1.7 and 2.6 times the measured."}, "notes": ["BoltzTraP2 interpolated the bands from 3930 irreducible k-points. The sums over the Fermi surface are at 300 K, without spin–orbit coupling. The plasma frequency is Drude's, unscreened. All electrons are taken to have one mean free path λ, which isn't calculated. Correlations that make electrons heavier are left out.", "The remaining notes are on the crystal's structure and ground state.", "Er is calculated as trivalent, with its 4f electrons held in the core, so their moment and levels are left out. Its PAW file is pslibrary's, regenerated with an added f projector that was set by agreement with VASP."], "values": {"plasma_frequency_eV": 2.75, "rms_fermi_velocity_1e5_m_per_s": 2.96, "resistivity_times_mean_free_path_1e-16_ohm_m2": 20.7, "lowest_plasma_frequency_eV": 1.95, "highest_plasma_frequency_eV": 3.73, "resistivity_times_mean_free_path_along_best_axis_1e-16_ohm_m2": 11.8, "resistivity_times_mean_free_path_along_worst_axis_1e-16_ohm_m2": 37.4}, "structure": {"cell": {"a": 18.505, "b": 3.748, "c": 6.564}, "sites": [["Er", "4c", 0.144, 0.25, 0.1232], ["Ni", "4c", 0.0153, 0.25, 0.3842], ["Ni", "4c", 0.1153, 0.25, 0.6447], ["Ni", "4c", 0.2935, 0.25, 0.9319], ["Ni", "4c", 0.3006, 0.25, 0.3166], ["Ni", "4c", 0.4945, 0.25, 0.6338], ["Si", "4c", 0.2378, 0.25, 0.6233], ["Si", "4c", 0.414, 0.25, 0.9191], ["Si", "4c", 0.4257, 0.25, 0.3448]], "relaxed_in": "r²SCAN", "starting_structure": "a calculated one from the Materials Project"}, "ground_state": {"method": "r²SCAN", "program": "our DFT code", "energy_above_hull_meV_per_atom": 0, "magnetic_order_without_4f_moments": "none"}, "notes_on_the_results": {"notes": ["The plasma frequency is 3.73 eV along b, 2.22 along a and 1.95 along c, with a root mean square of 2.75. On their own k-mesh, these sums have 0.42 states per eV and atom at the Fermi level.", "The resistivity times λ is 11.8 × 10⁻¹⁶ Ω m² along b, 29.8 along a and 37.4 along c, with a harmonic mean of 20.7."]}, "run_times": {"this_property": ["Our DFT code, r²SCAN single point with band energies, 25 runs (36 atoms, 108 k-points): from 38 s (bands at 44 k-points) to 5.6 min (bands at 368 k-points) on 16 vCPUs (Intel Xeon), summing to 73 min.", "BoltzTraP2, band interpolation and Boltzmann transport, 5 runs (36 atoms, 20 bands): from 3 s (44 irreducible k-points) to 14 s (1,472 irreducible k-points) on 4 vCPUs (AMD EPYC), summing to 30 s.", "BoltzTraP2, band interpolation and Boltzmann transport (36 atoms, 20 bands, 3,930 irreducible k-points): 57 s on 32 vCPUs (AMD EPYC).", "Together these used 20 vCPU-hours."]}}